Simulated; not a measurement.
{"title": "MeOH replacing Cl on (*Si)₂(*SiCl)SiCl, on Si(100)-(2×1), with one Cl on each dimer atom", "sort": "exchange of an end group", "process": "chemical etching, by neutral molecules or atoms in a vacuum, with no ions, light or solvent", "equation": "(*Si)₂(*SiCl)SiCl + MeOH(g) → (*Si)₂(*SiCl)Si(OCH₃) + HCl(g)", "notation": "A star marks an atom that is bound to the rest of the solid, a dot a dangling bond, and (g) one molecule or atom in the gas.", "surface": "Si(100)-(2×1), with one Cl on each dimer atom.", "molecules": ["MeOH, methanol"], "series": [{"series": "A molecule breaks one of a surface atom's bonds (the proton's relay: none; the surface: Si(100)-(2×1), with one Cl on each dimer atom; the site: 1; the bond: to Cl; the atom's end groups: Cl; the atom's bonds to the solid: 3)", "what_changes": "the etchant", "here": "MeOH"}, {"series": "A molecule breaks one of a surface atom's bonds (the etchant: MeOH; the proton's relay: none; the atom's end groups: Cl; the atom's bonds to the solid: 3; the kind of bond: an end group's)", "what_changes": "the surface and its site", "here": "Si(100)-(2×1), with one Cl on each dimer atom; site 1; (*Si)₂(*SiCl)SiCl; bond to Cl"}, {"series": "A molecule breaks one of a surface atom's bonds (the etchant: MeOH; the proton's relay: none; the surface: Si(100)-(2×1), with one X on each dimer atom; the site: 1; the bond: to X; the atom's end groups: X; the atom's bonds to the solid: 3)", "what_changes": "the halogen X", "here": "Cl"}], "method": {"slab": "The slab was cut from the bulk crystal, with 7 atomic layers and an H-capped back. The lowest 2 layers and their H are held. For this record DFT relaxed all but the 32 held atoms of the slab's 80 (Si₅₆H₁₆Cl₈), in a periodic cell of 10.87 by 10.87 Å at 90° (1.18 nm²) that is 27.5 Å high. The cell's sides and the held atoms' places were set beforehand, with our DFT code, another plane-wave PAW code.", "dft": "Plane-wave PAW DFT in VASP 6.6.1, with a cutoff of 500 eV, a 2×2 mesh of k-points shifted from Γ by 0.5 and 0.5 of a step, Gaussian smearing of 0.01 eV and a dipole correction. Each gas is one molecule in a box, at the same cutoff. The PAW datasets are VASP's C_GW_new, Cl_h, H_GW, O_GW_new and Si, whose projectors are applied in real space on slabs. Structures were converged on r²SCAN+rVV10's own forces, to 0.03 eV/Å unless a doubt says otherwise, by our optimiser, in which a learned potential only chooses the next point. Each energy is then a single point from a fresh start, with its total moment held at a whole number. Where a closed shell on a slab had orbitals that polarise easily, or a narrow gap, a start with opposed moments was tried too, and a triplet if that won, if the gap was narrow or, in r²SCAN+rVV10, if one atom had filled and empty levels close together. A molecule with a small gap was tried at other total moments. Other methods began from r²SCAN+rVV10's moments, and on a slab kept an open shell's total. The lowest state is given, and that search can miss a lower one. The values in HSE06-D3(BJ), rev-vdW-DF2 and RPBE are such single points on r²SCAN+rVV10's structures, and not those methods' own minima or saddles. RPBE has no dispersion term, so can put a state that dispersion binds, as it does a large adsorbed molecule, far too high. Short launches in RPBE start each run, seed its spins, and print the charges of r²SCAN+rVV10's orbitals, which they then hold still. Their energies and forces, of which VASP can warn, aren't used. HSE06's exact exchange is on VASP's coarser grid (PRECFOCK = Fast), which by an estimate puts about 1% of such cases off by 0.02 to 0.05 eV, or over 10% of a small value.", "search": "Paths were searched with the potential PET-MAD (PET-MAD-S 1.6, learned from r²SCAN without spin), with D3(BJ) added. From 1 choice of reacting atoms it relaxed 112 poses with the bonds half made, tried to climb from 16 of them to saddles, and drove the bonds from 10 other starts, and found 8 paths, repeats included. 4 of the lowest paths were then tried in DFT. The record gives one that runs downhill from the gas if there is one, and otherwise the lowest, preferring those without side reactions. Each saddle has a negative curvature in DFT, and was followed down on both sides. A lower path, or another reaction altogether, may exist. Any barrier between the gas and the path's start wasn't searched for in DFT. Beside those counts, a second search from 39 new starts, with another learned potential, offered DFT one further path. The lowest product was also sought by a second search, from new starts.", "clusters": "A value “on a cluster” is the slab's in HSE06-D3(BJ), plus the named method's less HSE06-D3(BJ)'s on CH13ClOSi4, which is cut from each structure around the reacting atoms, with H on its 9 cut bonds. A gas is its own cluster. Those runs are PySCF's, all-electron and scalar-relativistic (X2C), with density fitting and no counterpoise correction. The functionals are in x2c-TZVPPall with added diffuse functions, and the VV10 and rVV10 terms are evaluated on densities that were converged without them. CCSD(T) is on restricted Hartree–Fock orbitals in x2c-TZVPPall, with a frozen core, and without the empty natural orbitals that MP2 and HSE06 hardly fill. MP2 adds those orbitals and the step to x2c-QZVPPall with diffuse functions, without extrapolating. Whatever the cluster leaves out, such as most of a molecule's binding by dispersion, stays the hybrid's. As a test of the cut, the change from r²SCAN+rVV10 to HSE06-D3(BJ) in the barrier differs by 0.04 eV between cluster and slab, or 7% of that value. In six steps of deposition, ωB97M-V's values on a cluster lay a mean 0.07 eV (6%) from its values on the whole slab in our DFT code, mostly binding more, and 0.19 eV (25%) for one adsorption.", "zero_point_terms": "They are harmonic, from the vibrations of 11 atoms at and around the reacting bonds, with all the others held. DFT's are from central differences of 0.03 Å, which soften the turning of an X–H, so that a free H₂'s or HF's reads up to about 200i cm⁻¹. "}, "known_errors": ["Where 17 saddles from the same search were set against experiments, mostly for small molecules on silicon and metals, r²SCAN+rVV10's energy from the gas was off by 0.38 eV on average (70% of their mean size), and too low in 16. Against seven measured activation energies of eliminations from silanes, halodisilanes and germanes in the gas, r²SCAN+rVV10 with zero-point terms was off by 0.18 eV on average (8%), and missed our mark on the changes between like reactions (0.28 eV off, or about 100% of their mean size). On those molecules ωB97M-V (7%) and CCSD(T) (5%) met our marks. The highest step of one atom's removal didn't predict the measured activation energies of eight whole etches of Si and SiO₂, and missed our mark. Three of those, all by halogens or their atoms, had a stage for which no path to a stable product was found, and the other five were off by 0.8 eV on average (about 80%). These checks, and any counts of repeated searches, are from calculations in our DFT code, another code. The quickest 26 of 28 steps that were searched afresh in both codes had the same sort of outcome, though in one a search found only a part of the path. Their r²SCAN+rVV10 barriers and other energies differed by a mean 0.018 eV (under 2%), and by at most 0.05 eV but for two reaction energies (0.13 and 0.28 eV), whose searches probably found different products. The other 2 weren't compared.", "In a random 44 steps with a whole barrier, a harder search from another seed moved that by a mean 0.04 eV (3%), and lowered no highest saddle by over 0.05 eV, but in two it found only a barrier 0.3 or 0.5 eV (5 or 48%) higher. Of eight with a partial or stray path, it lowered one by 1.05 eV (75% of those barriers' mean). Of 11 with no barrier, it gave a saddle in one. ", "Energies are electronic ones, extrapolated to no smearing, with no zero-point, thermal or entropy terms and no spin–orbit coupling. They hold for this slab and coverage, and the slab's size wasn't varied for this case."], "reacting_bonds": {"mechanism_searched": "The reacting Si atom gains OCH₃, and the Cl atom from which it parts gains H.", "site_and_mechanism": "directly", "bonds_to_form": ["Si49–O82", "Cl73–H86"], "bonds_to_break": ["O82–H86", "Si49–Cl73"]}, "outcome": "One saddle was found on the path.", "values": [{"quantity": "barrier", "definition": "The energy of the saddle less that of the adsorbed complex. The path itself starts 0.08 eV above the latter, and no barrier between those two was calculated.", "eV": {"r²SCAN+rVV10": 0.58, "CCSD(T) on a cluster": 0.66, "HSE06-D3(BJ)": 0.64, "rev-vdW-DF2": 0.51, "RPBE": 1.37, "ωB97M-V on a cluster": 0.57}, "agreement": "The slab's 3 methods with dispersion span 0.13 eV, or 22% of r²SCAN+rVV10's value.", "zero_point_term_to_add_eV": {"r²SCAN+rVV10": 0.04}}, {"quantity": "saddle's energy from the gas", "definition": "The energy of the saddle less that of the reactants apart. It's negative where the saddle lies below the gas's level.", "eV": {"r²SCAN+rVV10": 0.38, "CCSD(T) on a cluster": 0.49, "HSE06-D3(BJ)": 0.46, "rev-vdW-DF2": 0.32, "RPBE": 1.44, "ωB97M-V on a cluster": 0.4}, "agreement": "The slab's 3 methods with dispersion agree on the sign, and span 0.14 eV, or 37% of r²SCAN+rVV10's value. RPBE, without dispersion, has the same sign as r²SCAN+rVV10.", "zero_point_term_to_add_eV": {"r²SCAN+rVV10": 0.05}}, {"quantity": "reverse barrier", "definition": "The energy of the saddle less that of the path's end.", "eV": {"r²SCAN+rVV10": 0.35, "CCSD(T) on a cluster": 0.37, "HSE06-D3(BJ)": 0.32, "rev-vdW-DF2": 0.28, "RPBE": 0.37, "ωB97M-V on a cluster": 0.26}, "agreement": "The slab's 3 methods with dispersion span 0.07 eV, or 20% of r²SCAN+rVV10's value.", "zero_point_term_to_add_eV": {"r²SCAN+rVV10": 0.09}}, {"quantity": "largest rise", "definition": "Each method's own largest rise from one state to a later one, between the reactants and the products, among the states that it calculated. In r²SCAN+rVV10 it's from the adsorbed complex to the saddle.", "eV": {"r²SCAN+rVV10": 0.58, "CCSD(T) on a cluster": 0.66, "HSE06-D3(BJ)": 0.64, "rev-vdW-DF2": 0.51, "RPBE": 1.44, "ωB97M-V on a cluster": 0.57}, "agreement": "The slab's 3 methods with dispersion span 0.13 eV, or 22% of r²SCAN+rVV10's value.", "zero_point_term_to_add_eV": {"r²SCAN+rVV10": 0.04}}, {"quantity": "adsorption energy", "definition": "The energy of the adsorbed complex less that of the reactants apart. It's negative where the gas binds, before it reacts. Only places near the reacting sites were searched.", "eV": {"r²SCAN+rVV10": -0.2, "CCSD(T) on a cluster": -0.17, "HSE06-D3(BJ)": -0.18, "rev-vdW-DF2": -0.18, "RPBE": 0.07, "ωB97M-V on a cluster": -0.17}, "agreement": "The slab's 3 methods with dispersion agree on the sign, and span 0.02 eV, or 10% of r²SCAN+rVV10's value. RPBE, without dispersion, has the opposite sign to r²SCAN+rVV10.", "zero_point_term_to_add_eV": {"r²SCAN+rVV10": 0.02}}, {"quantity": "reaction energy", "definition": "The energy of the products apart less that of the reactants apart. It's negative where the step releases energy. The surface after was relaxed from this path's end, and may not be in its lowest form.", "eV": {"r²SCAN+rVV10": 0.04, "CCSD(T) on a cluster": 0.03, "HSE06-D3(BJ)": 0.14, "rev-vdW-DF2": 0.05, "RPBE": 0.2, "ωB97M-V on a cluster": 0.07}, "agreement": "The slab's 3 methods with dispersion agree on the sign, and span 0.10 eV. RPBE, without dispersion, has the same sign as r²SCAN+rVV10.", "zero_point_term_to_add_eV": {"r²SCAN+rVV10": -0.09}}, {"quantity": "reaction energy before anything leaves", "definition": "The energy of the path's end less that of the reactants apart.", "eV": {"r²SCAN+rVV10": 0.03, "CCSD(T) on a cluster": 0.12, "HSE06-D3(BJ)": 0.14, "rev-vdW-DF2": 0.05, "RPBE": 1.07, "ωB97M-V on a cluster": 0.14}, "agreement": "The slab's 3 methods with dispersion agree on the sign, and span 0.11 eV.", "zero_point_term_to_add_eV": {"r²SCAN+rVV10": -0.03}}, {"quantity": "desorption energy of what leaves", "definition": "The energy of the products apart less that of the path's end. It includes the surface's relaxation afterwards, and no barrier to it was searched for.", "eV": {"r²SCAN+rVV10": 0.01, "CCSD(T) on a cluster": -0.09, "HSE06-D3(BJ)": 0.0, "rev-vdW-DF2": 0.0, "RPBE": -0.88, "ωB97M-V on a cluster": -0.07}, "agreement": "The slab's 3 methods with dispersion span 0.01 eV.", "zero_point_term_to_add_eV": {"r²SCAN+rVV10": -0.06}}], "rate_constants": {"about": "log₁₀ of rates in s⁻¹ over one saddle at one site, by harmonic transition-state theory. Each takes its method's energies, and r²SCAN+rVV10's quantum vibrations of the atoms that the zero-point terms cover, with those under 50 cm⁻¹ raised to that. The spread is that of the methods with dispersion. It isn't the whole error, since tunnelling, other paths, anharmonic motion and the other atoms' entropy are left out. None is given where a barrier is too low for the theory, or from a molecule that the method binds by under 3kT. They haven't been checked against measurements, and aren't rates of growth or etching.", "tables": [{"of": "From the gas over the saddle. It's for a free site and an ideal gas at 1 Torr, and holds while adsorbed molecules mostly desorb again. None is given where they would mostly fill the site.", "rates": [{"celsius": 25, "log10_per_second": {"r²SCAN+rVV10": -6.5, "CCSD(T) on a cluster": -8.3, "HSE06-D3(BJ)": -7.8, "rev-vdW-DF2": -5.6, "RPBE": -24.5, "ωB97M-V on a cluster": -6.8}, "spread_in_decades": 2.7}, {"celsius": 250, "log10_per_second": {"r²SCAN+rVV10": -3.3, "CCSD(T) on a cluster": -4.3, "HSE06-D3(BJ)": -4.0, "rev-vdW-DF2": -2.8, "RPBE": -13.5, "ωB97M-V on a cluster": -3.5}, "spread_in_decades": 1.5}, {"celsius": 600, "log10_per_second": {"r²SCAN+rVV10": -1.4, "CCSD(T) on a cluster": -2.1, "HSE06-D3(BJ)": -1.9, "rev-vdW-DF2": -1.1, "RPBE": -7.6, "ωB97M-V on a cluster": -1.6}, "spread_in_decades": 1.0}]}, {"of": "From the adsorbed complex over the saddle. The molecule can desorb instead, so this doesn't rank gases by how readily they react.", "rates": [{"celsius": 25, "log10_per_second": {"r²SCAN+rVV10": 0.3, "CCSD(T) on a cluster": -1.0, "HSE06-D3(BJ)": -0.6, "rev-vdW-DF2": 1.6, "RPBE": null, "ωB97M-V on a cluster": 0.6}, "spread_in_decades": 2.6}, {"celsius": 250, "log10_per_second": {"r²SCAN+rVV10": 4.5, "CCSD(T) on a cluster": 3.8, "HSE06-D3(BJ)": 4.0, "rev-vdW-DF2": 5.3, "RPBE": null, "ωB97M-V on a cluster": 4.7}, "spread_in_decades": 1.5}]}]}, "notes": ["A separate search over sites and conformers found no product of this equation alone that lies more than 0.05 eV below this path's."], "states": {"about": "All of these are r²SCAN+rVV10's, unless a key names another method. An atom's number is its place in the cell, and a bonded neighbour is any atom within about 1.3 times the sum of the covalent radii, which at a saddle can be a mere contact. Energies count from the surface before the step, with any arriving gas far away. An imaginary wavenumber is from DFT's curvature along a direction that the optimiser's model gave, so its size is roughly a lower limit. Stiff vibrations are the harmonic ones above 1300 cm⁻¹, of the atoms around the reacting bonds alone. A slab's gap and edges are those of the whole thin slab at its k-points, surface states and underside included, so they aren't the material's own. Those points omit Γ, so they can overstate even the slab's gap, and serve only to compare states. Where a molecule has no bound empty level, its LUMO is a state of its box. The dipole is the whole cell's, and is positive where its positive end is on top. Bader's charges are left out where their basins were doubtful, and on a slab with covalent bonds between like atoms, where their signs can mislead. Hirshfeld's are on another scale, and are usually several times smaller. ", "in_order": [{"state": "the surface before the step", "is": "a minimum", "lengths_Å": {"Si49–Cl73": 2.06}, "bonded_neighbours_Å": {"Si49": "Cl73 2.06, Si41 2.35, Si48 2.35, Si52 2.42", "Cl73": "Si49 2.06"}, "hirshfeld_charges_e": {"Si49": 0.1, "Cl73": -0.09}, "gap_eV": {"r²SCAN+rVV10": 1.51, "HSE06-D3(BJ)": 1.95}, "band_edges_from_the_vacuum_eV": {"r²SCAN+rVV10": {"highest_filled": -6.21, "lowest_empty": -4.71}, "HSE06-D3(BJ)": {"highest_filled": -6.55, "lowest_empty": -4.6}}, "dipole_e_Å": -0.65}, {"state": "the arriving gas", "is": "a molecule of CH₄O", "lengths_Å": {"O82–H86": 0.96}, "stiff_vibrations_per_cm": [1369, 1464, 1487, 1501, 2985, 3039, 3116, 3801], "bonded_neighbours_Å": {"O82": "H86 0.96, C81 1.42", "H86": "O82 0.96"}, "hirshfeld_charges_e": {"O82": -0.24, "H86": 0.16}, "homo_lumo_gap_eV": {"r²SCAN+rVV10": 6.37, "HSE06-D3(BJ)": 7.04}}, {"state": "the adsorbed complex", "is": "a minimum off the path, the lowest that was found with the gas whole, which may lie at another site", "energy_eV": -0.2, "lengths_Å": {"O82–H86": 0.96, "H86–Cl73": 2.78, "H86–Cl76": 2.8}, "stiff_vibrations_per_cm": [1363, 1460, 1482, 1497, 2972, 3024, 3105, 3764], "bonded_neighbours_Å": {"Cl73": "Si49 2.06", "Cl76": "Si52 2.07", "O82": "H86 0.96, C81 1.42", "H86": "O82 0.96"}, "hirshfeld_charges_e": {"Cl73": -0.07, "Cl76": -0.06, "O82": -0.24, "H86": 0.1}, "gap_eV": {"r²SCAN+rVV10": 1.51, "HSE06-D3(BJ)": 1.95}, "dipole_e_Å": -0.74}, {"state": "the path's start", "is": "a minimum", "energy_eV": -0.13, "lengths_Å": {"Si49–O82": 3.2, "Cl73–H86": 3.35, "O82–H86": 0.97, "Si49–Cl73": 2.06}}, {"state": "the saddle", "is": "a saddle", "energy_eV": 0.38, "lengths_Å": {"Si49–O82": 1.86, "Cl73–H86": 2.0, "O82–H86": 1.0, "Si49–Cl73": 2.58}, "angles_deg": {"H86–O82–Si49": 100, "Cl73–Si49–O82": 73, "O82–H86–Cl73": 124, "Si49–Cl73–H86": 57}, "stiff_vibrations_per_cm": [1390, 1451, 1466, 1482, 3059, 3142, 3170, 3179], "bonded_neighbours_Å": {"Si49": "O82 1.86, Si41 2.34, Si48 2.36, Si52 2.44, Cl73 2.58", "Cl73": "Si49 2.58", "O82": "H86 1.00, C81 1.47, Si49 1.86", "H86": "O82 1.00"}, "hirshfeld_charges_e": {"Si49": 0.14, "Cl73": -0.18, "O82": -0.09, "H86": 0.13}, "gap_eV": {"r²SCAN+rVV10": 1.49, "HSE06-D3(BJ)": 1.94}, "dipole_e_Å": -0.2}, {"state": "the path's end", "is": "a minimum", "energy_eV": 0.03, "lengths_Å": {"Si49–O82": 1.67, "Cl73–H86": 1.35, "O82–H86": 1.49, "Si49–Cl73": 3.69}, "stiff_vibrations_per_cm": [1465, 1469, 1485, 1935, 3035, 3132, 3133], "bonded_neighbours_Å": {"Si49": "O82 1.67, Si41 2.35, Si48 2.36, Si52 2.40", "Cl73": "H86 1.35", "O82": "C81 1.44, Si49 1.67", "H86": "Cl73 1.35"}, "hirshfeld_charges_e": {"Si49": 0.17, "Cl73": -0.12, "O82": -0.17, "H86": 0.06}, "gap_eV": {"r²SCAN+rVV10": 1.52, "HSE06-D3(BJ)": 1.97}, "dipole_e_Å": -0.4}, {"state": "the surface after the step", "is": "a minimum", "lengths_Å": {"Si49–O82": 1.63}, "stiff_vibrations_per_cm": [1469, 1472, 1490, 3012, 3095, 3109], "bonded_neighbours_Å": {"Si49": "O82 1.63, Si41 2.35, Si48 2.37, Si52 2.43", "O82": "C81 1.43, Si49 1.63"}, "hirshfeld_charges_e": {"Si49": 0.17, "O82": -0.22}, "gap_eV": {"r²SCAN+rVV10": 1.5, "HSE06-D3(BJ)": 1.95}, "band_edges_from_the_vacuum_eV": {"r²SCAN+rVV10": {"highest_filled": -5.91, "lowest_empty": -4.4}, "HSE06-D3(BJ)": {"highest_filled": -6.24, "lowest_empty": -4.29}}, "dipole_e_Å": -0.45}, {"state": "the leaving gas", "is": "a molecule of HCl", "lengths_Å": {"Cl73–H86": 1.28}, "stiff_vibrations_per_cm": [2977], "bonded_neighbours_Å": {"Cl73": "H86 1.28", "H86": "Cl73 1.28"}, "hirshfeld_charges_e": {"Cl73": -0.11, "H86": 0.11}, "homo_lumo_gap_eV": {"r²SCAN+rVV10": 7.79, "HSE06-D3(BJ)": 8.3}}]}, "structures": {"about": "Positions in Å of the reacting groups and the atoms that hold them, with the vacuum along +z. The minima and saddles are r²SCAN+rVV10's. The slab is periodic in its plane, so two bonded atoms may be printed a cell apart.", "the path's start": "Si41 4.14 6.72 13.77; Si48 1.44 4.01 13.70; Si49 3.19 4.92 14.99; Si52 4.93 3.19 14.98; Cl73 2.30 5.50 16.75; C81 5.00 4.92 18.73; O82 5.28 5.28 17.38; H83 5.92 4.75 19.30; H84 4.40 5.69 19.23; H85 4.42 3.99 18.72; H86 5.50 6.22 17.40", "the saddle": "Si41 4.17 6.70 13.68; Si48 1.43 4.00 13.76; Si49 3.26 4.93 14.91; Si52 4.97 3.19 14.88; Cl73 1.60 6.76 15.65; C81 2.83 4.24 17.71; O82 3.47 5.16 16.75; H83 3.38 4.33 18.64; H84 1.78 4.52 17.81; H85 2.92 3.23 17.31; H86 3.02 6.05 16.86", "the path's end": "Si41 4.16 6.73 13.79; Si48 1.42 4.03 13.72; Si49 3.27 4.88 14.93; Si52 4.97 3.18 14.89; Cl73 2.69 8.17 16.49; C81 2.60 4.54 17.63; O82 3.01 5.34 16.51; H83 3.27 4.76 18.46; H84 1.57 4.81 17.89; H85 2.65 3.48 17.39; H86 2.81 6.82 16.60"}, "run_times": ["search for the step's paths with the learned potential PET-MAD and D3(BJ) (86 atoms): 1,671 s on 16 vCPUs (AMD EPYC).", "starts for a second search with the learned potential PET-MAD and D3(BJ) (86 atoms): 172 s on 8 vCPUs (Intel Xeon).", "searches for saddles and their ends with a learned potential, and not DFT (86 atoms): 70 s on one shared H100.", "single points on a second search's paths with the learned potential PET-MAD and D3(BJ) (86 atoms): 49 s on 4 vCPUs (Intel Xeon).", "search for the lowest product with the learned potential PET-MAD and D3(BJ) (86 atoms): 131 s on 16 vCPUs (Intel Xeon).", "first guesses at the step's saddles with the learned potential PET-MAD and D3(BJ) (86 atoms): 161 s on 16 vCPUs (Intel Xeon).", "relaxations with a learned potential, and not DFT (84 atoms): 17 s on one shared H100.", "checks of the proposed structures with the learned potential PET-MAD and D3(BJ) (86 atoms): 22 s on 8 vCPUs (Intel Xeon).", "single points of a molecule or a capped cluster in HSE06-D3(BJ), ωB97M-V, r²SCAN+rVV10, in a triple-zeta basis, in PySCF, 7 runs (2 to 20 atoms): 10 to 168 s each on 8 vCPUs (AMD EPYC).", "CCSD(T) of a molecule or a capped cluster in a triple-zeta basis, with MP2 in a quadruple-zeta one, in PySCF, 4 runs (2 to 18 atoms): 7 to 286 s each on 8 vCPUs (AMD EPYC).", "CCSD(T) of a molecule or a capped cluster in a triple-zeta basis, with MP2 in a quadruple-zeta one, in PySCF, 3 runs (20 atoms): 366 to 412 s each on 16 vCPUs (AMD EPYC, Intel Xeon)."]}